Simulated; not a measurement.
{"formula": "Fe3Rh4Ge", "space_group": "P4/mmm", "property": "Bader charges", "method": {"name": "r²SCAN, with Bader's analysis of the density", "program": "our DFT code", "known_error": "In our tests on over 100 crystals, our DFT code's and VASP's mean charges of an element differed by 0.01 e in the median, and by about 0.3 e at most, in perchlorates, where our DFT code's match a calculation with all the electrons."}, "notes": ["Sites are numbered by element in the order of the structure's list, and are given only where an element's atoms differ by 0.05 e or more.", "A Bader charge is not an oxidation state: in a salt it's usually smaller, and in an alloy it also counts how the atoms share the space.", "Our own script averages the atoms' charges, and gives any maximum of the density on a bond between two like atoms of a non-metal or metalloid to those atoms.", "Electrons between the atoms, as in an electride, count as an atom's unless the density has a maximum there.", "The remaining notes are on the crystal's structure and ground state.", "r²SCAN puts the magnetic metals Cr, Fe and Co too low in energy beside many of their compounds, so one that has been made can seem unstable, most of all where that element is among its competing phases.", "r²SCAN can give a metal moments that are too large, or that the real one lacks, and can choose the wrong order."], "caution": "The crystal's structure or ground state is in some doubt; see the notes after the results.", "structure": {"cell": {"a": 4.051, "c": 6.499}, "sites": [["Fe", "1a", 0, 0, 0], ["Fe", "1b", 0, 0, 0.5], ["Fe", "1c", 0.5, 0.5, 0], ["Rh", "4i", 0, 0.5, 0.2545], ["Ge", "1d", 0.5, 0.5, 0.5]], "relaxed_in": "r²SCAN", "starting_structure": "a calculated one from the Alexandria database"}, "values": {"mean_charges_e": {"Fe": 0.71, "Rh": -0.62, "Ge": 0.34}, "charges_of_unlike_sites_e": {"Fe1": 0.71, "Fe2": 0.75, "Fe3": 0.66}, "mean_basin_volumes_Å3": {"Fe": 10.2, "Rh": 16.0, "Ge": 12.3}}, "ground_state": {"method": "r²SCAN", "program": "our DFT code", "energy_above_hull_meV_per_atom": 20, "magnetic_order": "ferrimagnetic", "kind_of_order_is_decided_in_this_method": false}, "notes_on_the_results": {"notes": ["The remaining notes are on the crystal's structure and ground state.", "The magnetic order is undecided, since the lowest states are too close to rank with confidence."]}, "run_times": {"this_property": ["Our DFT code, r²SCAN single point with Bader charges (8 atoms, 810 k-points, spin-polarised): 62 s on 4 vCPUs (AMD EPYC)."]}}